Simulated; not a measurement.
{"formula": "Pb3Zr2TiO9", "space_group": "Cm", "property": "band gap", "method": {"name": "HSE06, without phonons or spin–orbit coupling, but for the values that name the coupling", "program": "dft", "known_error": "In our tests on 25 oxides of early transition metals to which it gave 2 to 4 eV, HSE06 missed the measured gap, mostly an edge of absorption, by 0.4 eV on average, and was usually too wide."}, "notes": ["The change that spin–orbit coupling makes to the gap is from HSE06 made self-consistent with it.", "Coordinates of k are in the reciprocal axes of the conventional cell."], "values": {"band_gap_eV": 3.93, "gap_type": "direct", "valence_top_at": "zone-boundary point k = (0, 0, 0.5)", "conduction_bottom_at": "zone-boundary point k = (0, 0, 0.5)", "least_direct_gap_eV": 3.93, "band_gap_with_spin_orbit_eV": 3.7, "least_direct_gap_with_spin_orbit_eV": 3.7}, "structure": {"cell": {"a": 5.96, "b": 5.84, "c": 12.179, "beta": 90.65}, "sites": [["Pb", "2a", 0, 0, 0], ["Pb", "2a", 0.0036, 0, 0.3425], ["Pb", "2a", 0.0024, 0, 0.6864], ["Zr", "2a", 0.4472, 0, 0.1843], ["Zr", "2a", 0.4486, 0, 0.5276], ["Ti", "2a", 0.4715, 0, 0.8564], ["O", "2a", 0.3997, 0, 0.0159], ["O", "2a", 0.403, 0, 0.7053], ["O", "2a", 0.4046, 0, 0.3602], ["O", "4b", 0.1586, 0.2517, 0.8633], ["O", "4b", 0.1656, 0.2363, 0.1965], ["O", "4b", 0.1679, 0.2369, 0.5393]], "relaxed_in": "r²SCAN", "starting_structure": "a calculated one from the Materials Project"}, "ground_state": {"method": "r²SCAN", "program": "dft", "energy_above_hull_meV_per_atom": 32, "band_gap_eV": 3.26, "band_gap_with_spin_orbit_eV": 3.06, "magnetic_order": "none"}, "run_times": {"this_property": ["HSE06 single point with band energies, 2 runs (15 atoms, bands at 3 k-points): 17 s (16 k-points) and 28 s (36 k-points) on 16 vCPUs (AMD EPYC).", "HSE06+SOC single point with band energies (15 atoms, 16 k-points, bands at 3 k-points): 2.6 min on 16 vCPUs (AMD EPYC).", "Together these used 53 vCPU-minutes."]}}